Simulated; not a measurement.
{"formula": "La3Ir3Si", "space_group": "C2/m", "property": "electric field gradients and quadrupole couplings", "method": {"name": "r²SCAN", "program": "dft", "known_error": "These runs use's own PAW data, which differ from the ground state's."}, "notes": ["The gradients are for atoms at rest. Vzz is the tensor's principal value of largest size. A coupling is the size of eQVzz/h, for the isotope's tabulated quadrupole moment Q (Stone, IAEA, INDC(NDS)-0833, 2021). A site's number counts its element's sites in the structure's order.", "Spin–orbit coupling is left out, which can move the gradients at and beside Ir. In our tests it moved some heavy elements' by next to nothing, and Bi's in Bi₂Se₃ by over half.", "At La1, La2, La3 and Si, a coarser mesh of k-points may change the gradient by up to a quarter, or by 0.04 × 10²¹ V/m² where it is small."], "caution": "Some of these results are doubtful; see the notes after them.", "structure": {"cell": {"a": 11.155, "b": 4.151, "c": 14.853, "beta": 110.18}, "sites": [["La", "4i", 0.0128, 0, 0.38], ["La", "4i", 0.1056, 0, 0.9264], ["La", "4i", 0.2336, 0, 0.2176], ["Ir", "4i", 0.3055, 0, 0.4566], ["Ir", "4i", 0.377, 0, 0.925], ["Ir", "4i", 0.4571, 0, 0.758], ["Si", "4i", 0.2721, 0, 0.6116]], "relaxed_in": "r²SCAN", "starting_structure": "a calculated one from the Alexandria database"}, "values": {"sites": {"La1": {"Vzz_1e21_V_per_m2": 14.7, "asymmetry": 0.38, "isotope": "139La", "quadrupole_coupling_size_MHz": 73.2, "highest_NQR_line_MHz": 15.5}, "La2": {"Vzz_1e21_V_per_m2": -5.26, "asymmetry": 0.52, "isotope": "139La", "quadrupole_coupling_size_MHz": 26.2, "highest_NQR_line_MHz": 5.46}, "La3": {"Vzz_1e21_V_per_m2": -5.26, "asymmetry": 0.56, "isotope": "139La", "quadrupole_coupling_size_MHz": 26.2, "highest_NQR_line_MHz": 5.43}, "Ir1": {"Vzz_1e21_V_per_m2": 26.3, "asymmetry": 0.06, "Vzz_axis": "at 65° to its shortest bond (to Si)", "isotope": "191Ir", "quadrupole_coupling_size_MHz": 519, "highest_NQR_line_MHz": 260}, "Ir2": {"Vzz_1e21_V_per_m2": 22.7, "asymmetry": 0.26, "Vzz_axis": "along b", "isotope": "191Ir", "quadrupole_coupling_size_MHz": 447, "highest_NQR_line_MHz": 226}, "Ir3": {"Vzz_1e21_V_per_m2": 24.1, "asymmetry": 0.97, "isotope": "191Ir", "quadrupole_coupling_size_MHz": 475, "highest_NQR_line_MHz": 272}, "Si": {"Vzz_1e21_V_per_m2": 2.5, "asymmetry": 0.4}}}, "ground_state": {"method": "r²SCAN", "program": "dft", "energy_above_hull_meV_per_atom": 65, "magnetic_order": "none"}, "notes_on_the_results": {"notes": ["By Löwdin's projections in the DFT code, Ir1's d orbitals hold 8.14 electrons, and dxy + dx²−y² − (dxz + dyz)/2 − dz² is −0.19, with z along the axis of Vzz; Ir2's d orbitals hold 8.15 electrons, and dxy + dx²−y² − (dxz + dyz)/2 − dz² is −0.04, with z along the axis of Vzz; Ir3's d orbitals hold 8.16 electrons, and dxy + dx²−y² − (dxz + dyz)/2 − dz² is −0.09, with z along the axis of Vzz. These counts move charge from anions to cations, so they compare only between sites with like neighbours, and to about 0.03 electron. A positive imbalance makes Vzz more positive, but uneven p orbitals, which aren't counted, often outweigh it.", "The gradient at Ir1, Ir2 and Ir3 is less sure than the known error says.", "Where the asymmetry is near 1, Vzz's sign and axis say little."]}, "run_times": {"this_property": ["r²SCAN single point with electric field gradients (14 atoms, 735 k-points): 52 s on 16 vCPUs (Intel Xeon).", "r²SCAN single point with electric field gradients on a coarser k-mesh as a check (14 atoms, 288 k-points): 88 s on 4 vCPUs (Intel Xeon).", "r²SCAN single point (14 atoms, 288 k-points): 27 s on 16 vCPUs (AMD EPYC).", "Together these used 27 vCPU-minutes."]}}